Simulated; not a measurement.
{"formula": "Zr3NbPd12", "space_group": "P4/mmm", "property": "plasma frequency and Fermi velocity", "method": {"name": "r²SCAN", "program": "The DFT code and BoltzTraP2 26.3.1", "known_error": "In our tests on 28 metals, its plasma frequencies missed the measured ones by 13% in the median and were mostly too high, most of all in the magnets Fe and FeSn, at 1.7 and 2.6 times the measured."}, "notes": ["BoltzTraP2 interpolated the bands from 546 irreducible k-points. The sums over the Fermi surface are at 300 K, without spin–orbit coupling. The plasma frequency is Drude's, unscreened. All electrons are taken to have one mean free path λ, which isn't calculated. Correlations that make electrons heavier are left out.", "These are the figures of the magnetic order that is given, and can change much with that order.", "The remaining notes are on the crystal's structure and ground state.", "r²SCAN can give a metal moments that are too large, or that the real one lacks, and can choose the wrong order."], "caution": "The crystal's structure or ground state is in some doubt; see the notes after the results.", "values": {"plasma_frequency_eV": 2.45, "rms_fermi_velocity_1e5_m_per_s": 3.0, "resistivity_times_mean_free_path_1e-16_ohm_m2": 31.5, "lowest_plasma_frequency_eV": 1.91, "highest_plasma_frequency_eV": 2.68, "resistivity_times_mean_free_path_along_best_axis_1e-16_ohm_m2": 24.8, "resistivity_times_mean_free_path_along_worst_axis_1e-16_ohm_m2": 68.3, "spin_polarisation_of_current_percent": 6}, "structure": {"cell": {"a": 3.987, "c": 15.949}, "sites": [["Zr", "1a", 0, 0, 0], ["Zr", "2g", 0, 0, 0.2518], ["Nb", "1b", 0, 0, 0.5], ["Pd", "1c", 0.5, 0.5, 0], ["Pd", "1d", 0.5, 0.5, 0.5], ["Pd", "2h", 0.5, 0.5, 0.2509], ["Pd", "4i", 0, 0.5, 0.1254], ["Pd", "4i", 0, 0.5, 0.3763]], "relaxed_in": "r²SCAN", "starting_structure": "a calculated one from the Alexandria database"}, "ground_state": {"method": "r²SCAN", "program": "dft", "energy_above_hull_meV_per_atom": 62, "magnetic_order": "ferromagnetic", "kind_of_order_is_decided_in_this_method": false}, "notes_on_the_results": {"notes": ["The plasma frequency is 2.68 eV in the ab plane and 1.91 along c, with a root mean square of 2.45.", "The resistivity times λ is 24.8 × 10⁻¹⁶ Ω m² in the ab plane and 68.3 along c, with a harmonic mean of 31.5.", "The mean plasma frequency is 1.78 eV for the majority spin and 1.68 eV for the minority spin, which add in squares. In these sums the two spins have 0.36 and 0.05 states per eV and atom, with root-mean-square velocities of 2.33 and 5.83 × 10⁵ m/s. With one relaxation time, the current's spin polarisation is 6%, in favour of the majority spin.", "The remaining notes are on the crystal's structure and ground state.", "The magnetic order is undecided, since the lowest states are too close to rank with confidence."]}, "run_times": {"this_property": ["r²SCAN single point with band energies, 11 runs (16 atoms, 864 k-points, spin-polarised): from 56 s (bands at 160 k-points) to 2.4 min (bands at 207 k-points) on 16 vCPUs (Intel Xeon), summing to 17 min.", "BoltzTraP2, band interpolation and Boltzmann transport, 4 runs (16 atoms, 17 bands): from 15 s (98 irreducible k-points) to 20 s (546 irreducible k-points) on 4 vCPUs (AMD EPYC), summing to 67 s.", "Together these used 4.5 vCPU-hours."]}}